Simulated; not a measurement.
{"formula": "Li3Sc3ZrS8", "space_group": "R-3m", "property": "band gap", "method": {"name": "HSE06, without phonons or spin–orbit coupling, but for the values that name the coupling", "program": "dft", "known_error": "In our tests on 150 semiconductors to which it gave 1 to 4 eV, HSE06 missed the measured gap by 0.3 eV on average, and was up to about 1 eV too narrow in ionic ones."}, "values": {"band_gap_eV": 2.22, "gap_type": "direct", "valence_top_at": "Γ", "conduction_bottom_at": "Γ", "least_direct_gap_eV": 2.22, "band_gap_with_spin_orbit_eV": 2.18}, "structure": {"cell": {"a": 7.387, "c": 18.325}, "sites": [["Li", "9d", 0.5, 0, 0.5], ["Sc", "9e", 0.5, 0, 0], ["Zr", "3a", 0, 0, 0], ["S", "6c", 0, 0, 0.2537], ["S", "18h", 0.1656, 0.8344, 0.079]], "relaxed_in": "r²SCAN", "starting_structure": "a calculated one from the Alexandria database"}, "ground_state": {"method": "r²SCAN", "program": "dft", "energy_above_hull_meV_per_atom": 5, "band_gap_eV": 1.64, "magnetic_order": "none"}, "notes_on_the_results": {"notes": ["The gap with spin–orbit coupling is HSE06's, less the 0.04 eV that the coupling takes from the gap in r²SCAN on this structure."]}, "run_times": {"this_property": ["HSE06 single point with band energies (15 atoms, 3×3×3 k-mesh, bands at 4 k-points): 22 s on 16 vCPUs (Intel Xeon).", "r²SCAN+SOC single point with band energies (15 atoms, 3×3×3 k-mesh, with a search for the band edges over many further k-points): 10 s on 16 vCPUs (Intel Xeon).", "Together these used 8.5 vCPU-minutes.", "Of these, the runs added for a study of the band edges with spin–orbit coupling (methods run: r²SCAN+SOC) used 2.7 vCPU-minutes.", "A calculation may also rest on runs that weren't added for it."]}}